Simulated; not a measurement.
{"formula": "Al4Sb3As", "space_group": "P-43m", "property": "core-level shift in X-ray photoemission", "of": {"line": "As 3d", "reference": "arsenic, in space group 166"}, "method": {"name": "r²SCAN without spin–orbit coupling, with a core electron taken out of one atom in a supercell of 32 atoms, and the valence electrons relaxed (ΔSCF). Our own script subtracts the reference crystal's result", "program": "VASP 6.6.1, with our DFT code and pydefect 0.10.1 for a charged supercell's images", "known_error": "In our tests on 31 lines of mostly covalent crystals with a gap and no oxygen or halogen, it missed the measured shifts by 0.3 eV on average, usually too high, and by about 0.9 in diamond, AlN and ZnS, while in ionic oxides most shifts were about 1 eV too high."}, "notes": ["The hole leaves the supercell charged. The screening part includes a correction of +0.22 eV for its periodic images, with the electrons' permittivity of 9.8 that our DFT code gives in r²SCAN.", "Counted from the valence band's top, as the known error's measurements of such crystals are too, a shift tells as much of that top as of the atom's charge. Counted from the Fermi level, as most spectra are, the line would lie higher by up to that top's real distance from the conduction band. The top is r²SCAN's, whose error differs between kinds of state, so a small shift between two crystals with unlike tops may be the functional's.", "If the valence band's top is mainly of the p states of Sb, spin–orbit coupling would raise it, and the shift with it, by tenths of an eV.", "A positive shift is a higher binding energy than the reference's. The initial-state part is from the level's depth in the ground state, and the screening part is positive where the hole is screened less well than in the reference. Satellites, vibrations and surfaces are left out.", "The level's depth is from the crystal's own cell, and the screening part from two runs of the supercell with the same settings, with the hole and without. There the hole's atom is a species of its own, and the others may have softer PAW files.", "The reference was calculated at its measured structure.", "The remaining notes are on the crystal's structure and ground state.", "Without spin–orbit coupling, a narrow gap in r²SCAN+rVV10 of a compound of Sb, Te, Hg or Tl can be too wide as well as too narrow.", "With spin–orbit coupling a gap in r²SCAN+rVV10 is usually too narrow, so it needn't be nearer the real one than the gap without."], "caution": "Some of these results are doubtful; see the notes after them.", "values": {"binding_energy_from_the_valence_band_top_eV": 40.44, "binding_energy_shift_eV": -1.26, "initial_state_part_eV": -1.68, "screening_part_eV": 0.41, "counted_from": "the valence band's top", "reference_counted_from": "the Fermi level"}, "structure": {"cell": {"a": 6.035}, "sites": [["Al", "4e", 0.2402, 0.2402, 0.2402], ["Sb", "3c", 0, 0.5, 0.5], ["As", "1a", 0, 0, 0]], "relaxed_in": "r²SCAN+rVV10", "starting_structure": "an ordered model of a disordered alloy, made by putting other elements into a structure from the Materials Project or the Crystallography Open Database and relaxing it with the learned potential PET-OMat"}, "ground_state": {"method": "r²SCAN+rVV10", "program": "our DFT code", "energy_above_hull_meV_per_atom": 25, "magnetic_order": "none"}, "notes_on_the_results": {"notes": ["In the supercell of the reference, arsenic, the hole raises the Fermi level by 0.2 eV, so these energies may all be too low by up to that much."]}, "run_times": {"this_property": ["Our DFT code, r²SCAN DFPT permittivity and Born charges with their ground state (8 atoms, 128 k-points, 432-point k-mesh for the density and further k-points of its own for the field's response): 31 s on 16 vCPUs (AMD EPYC).", "pydefect, image-charge correction: 2 s on 4 vCPUs (AMD EPYC).", "Its runs, timed or not, include those on its reference."]}}